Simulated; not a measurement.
{"formula": "BaAgPoF", "space_group": "P4/nmm", "property": "refractive index and optical absorption", "method": {"name": "r²SCAN+rVV10 by independent particles, moved to HSE06's gap, without excitons, local fields, phonons or spin–orbit coupling", "program": "dft", "known_error": "In our tests on 54 crystals with direct gaps over 1.2 eV, it missed the refractive index measured below the gap by 3% on average, while Abbe numbers were about a quarter too high, and absorption near the edge was often only half the measured."}, "notes": ["If p, d or f levels of Po form a band edge, spin–orbit coupling mixes them, which can shrink the spread between polarisations.", "The onsets share the error of HSE06's gap. We have no test against measurement on compounds of Po or At, and in our tests on 56 of Tl, Pb or Bi, HSE06 without spin–orbit coupling missed the measured gap by 0.5 eV on average, and was usually too wide.", "The remaining notes are on the crystal's structure and ground state.", "Nearly all the compounds of Po from which the hull is built are copies of like elements' compounds, so a missing competing phase is likelier than usual.", "Without spin–orbit coupling, the gap in r²SCAN+rVV10 of a compound of Pb, Bi or Po can be far wider than the real one, as it is in PbTe and Bi₂Te₃.", "With spin–orbit coupling a gap in r²SCAN+rVV10 is usually too narrow, so it needn't be nearer the real one than the gap without."], "caution": "Some of these results are doubtful; see the notes after them.", "values": {"refractive_index_at_long_wavelengths": 2.62, "electronic_permittivity": 6.89, "refractive_index_at_589_nm": 2.94, "refractive_index_at_589_nm_by_polarisation": {"across c": 3.0, "along c": 2.82}, "birefringence_at_long_wavelengths": 0.098, "birefringence_at_589_nm": 0.179, "abbe_number": null, "onset_of_direct_absorption_at_1_per_μm_eV": 1.72, "onset_above_band_gap_eV": 0.04, "onset_of_direct_absorption_at_10_per_μm_eV": 2.8, "direct_absorption_at_589_nm_per_μm": 3.3, "efficiency_of_an_ideal_solar_cell_0.5_μm_thick_by_direct_absorption_percent": 26.9}, "structure": {"origin_choice": 2, "cell": {"a": 4.608, "c": 9.649}, "sites": [["Ba", "2c", 0.25, 0.25, 0.3592], ["Ag", "2a", 0.75, 0.25, 0], ["Po", "2c", 0.25, 0.25, 0.8077], ["F", "2b", 0.75, 0.25, 0.5]], "relaxed_in": "r²SCAN+rVV10", "starting_structure": "a guess, made by putting other elements into another crystal's structure, with its cell estimated from like compounds, by learned potentials and a fit to DFT's volumes"}, "ground_state": {"method": "r²SCAN+rVV10", "program": "dft", "energy_above_hull_meV_per_atom": 0, "magnetic_order": "none"}, "notes_on_the_results": {"notes": ["Every transition is moved up by 0.33 eV, which makes the least direct gap 1.68 eV, as in HSE06. That is also its band gap.", "The transition across r²SCAN+rVV10's least direct gap, at Γ, is allowed: its Kane energy 2|p|²/m is 3.76 eV, as a mean over polarisations (5.6 across c and 0.00 along c). That is summed over the 2 transitions within about 0.03 eV of the lowest.", "Some polarisation reaches 1 per μm at 1.70 eV, and at 2.62 eV all of them do, a spread of 0.91 eV. By axis, it is first reached at 1.70 eV across c and 2.62 eV along c.", "Up to 9 eV, the mean ε₂, smoothed by 0.1 eV, has peaks of 14 at 4.3 eV and 5.1 at 7.2 eV.", "Light of 589 nm lies above the direct gap, so the index there is the real part of a complex one, which we haven't tested and which can change fast with the wavelength. The mean index rises by 0.1589 from 656 to 486 nm, for an Abbe number of 12.2, which doesn't count, since the crystal absorbs at or near those wavelengths.", "Sunlight (AM1.5G) offers 23.0 mA/cm² above the band gap of 1.68 eV, of which a film 500 nm thick on a mirror, with no reflection at its front, absorbs 21.1. With only the radiative loss of a perfect absorber with that gap, a film's efficiency would be 26.9%.", "Spin–orbit coupling, which is left out, narrows the least direct gap by 0.67 eV, and may move the onsets by as much. The absorption at 589 nm could then be much stronger. A solar cell's efficiency could be far from this one."]}, "run_times": {"this_property": ["HSE06 single point (8 atoms, 64 k-points): 27 s on 16 vCPUs (Intel Xeon).", "r²SCAN+rVV10 single point with independent-particle optics, 2 runs (8 atoms, 72 k-points): 28 s (1 k-point for the optics, 23 empty bands) and 2.5 min (48 empty bands, k·p interpolation between the k-points) on 4 vCPUs (Intel Xeon).", "Together these used 19 vCPU-minutes."]}}